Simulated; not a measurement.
{"formula": "Mg2Ag3Au3", "space_group": "Immm", "property": "Mössbauer parameters", "of": {"nucleus": "197Au"}, "method": {"name": "r²SCAN", "program": "dft", "known_error": "Those of linear gold(I) were 11 to 38% too small, and those of square-planar gold(III) up to 1.9 mm/s off, most of all where the measured one is near zero."}, "notes": ["Spin–orbit coupling is left out, which can move the gradients at and beside Au. In our tests it moved some heavy elements' by next to nothing, and Bi's in Bi₂Se₃ by over half.", "Where the asymmetry is near 1, the signs and Vzz's axis say little.", "The line was fitted to shifts from −1.47 to +2.45 mm/s, so one outside that range may be further off."], "caution": "Some of these results are doubtful; see the notes after them.", "values": {"sites": {"Au1": {"isomer_shift_mm_per_s": null, "quadrupole_splitting_mm_per_s": -0.16}, "Au2": {"isomer_shift_mm_per_s": null, "quadrupole_splitting_mm_per_s": 0.7, "Vzz_1e21_V_per_m2": 5.73, "asymmetry": 0.96, "Vzz_axis": "along a"}}}, "structure": {"cell": {"a": 4.799, "b": 4.792, "c": 12.187}, "sites": [["Mg", "4i", 0, 0, 0.2529], ["Ag", "2a", 0, 0, 0], ["Ag", "4j", 0.5, 0, 0.3769], ["Au", "2c", 0.5, 0.5, 0], ["Au", "4j", 0.5, 0, 0.1335]], "relaxed_in": "r²SCAN", "starting_structure": "a calculated one from the Alexandria database"}, "ground_state": {"method": "r²SCAN", "program": "dft", "energy_above_hull_meV_per_atom": 65, "magnetic_order": "none"}, "notes_on_the_results": {"notes": ["The parameters are for atoms at rest. Velocities are for the γ ray of 77.3 keV. The splitting has the sign of eQVzz, for the ground level's tabulated quadrupole moment Q of +547 mb (Stone, IAEA, INDC(NDS)-0833, 2021). A site's number counts its element's sites in the structure's order.", "At Au1 the isomer shift comes out as +1.39 mm/s.", "At Au1, a coarser mesh of k-points changes the quadrupole splitting by 0.05 mm/s.", "So its gradient, in 10²¹ V/m², isn't given as a value: Vzz = −1.43 along b and η = 0.63.", "At Au2 the isomer shift comes out as +3.09 mm/s.", "At Au2, a coarser mesh of k-points changes the quadrupole splitting by 0.04 mm/s.", "By Löwdin's projections in the DFT code, Au1's d orbitals hold 9.81 electrons, and dxy + dx²−y² − (dxz + dyz)/2 − dz² is 0.00, with z along the axis of Vzz; Au2's d orbitals hold 9.81 electrons, and dxy + dx²−y² − (dxz + dyz)/2 − dz² is −0.01, with z along the axis of Vzz. These counts move charge from anions to cations, so they compare only between sites with like neighbours, and to about 0.03 electron. A positive imbalance makes Vzz more positive, but uneven p orbitals, which aren't counted, often outweigh it.", "The isomer shift is against a source in Pt, from the density at the nucleus by a straight line that is fitted to the measured shifts of 12 sites. It misses those by nearly a fifth of their range, so the shift isn't given as a value."]}, "run_times": {"this_property": ["r²SCAN single point with electric field gradients (8 atoms, 3,087 k-points): 1.9 min on 4 vCPUs (Intel Xeon).", "r²SCAN single point with electric field gradients on a coarser k-mesh as a check (8 atoms, 1,600 k-points): 82 s on 4 vCPUs (Intel Xeon).", "r²SCAN single point (8 atoms, 768 k-points): 49 s on 16 vCPUs (AMD EPYC).", "Together these used 26 vCPU-minutes."]}}